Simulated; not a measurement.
{"formula": "Ag6MnGeS8", "space_group": "F-43m", "property": "electric field gradients and quadrupole couplings", "method": {"name": "r²SCAN", "program": "dft", "known_error": "In our tests on 74 crystals, none a known magnet or with a U, 83 quadrupole couplings lay typically 10% from the measured ones, but small ones can be far off, and in four salts with nearly degenerate d orbitals Fe's Mössbauer splittings were mostly 1.6 to 3 times too large."}, "notes": ["The gradients are for atoms at rest. Vzz is the tensor's principal value of largest size. A coupling is the size of eQVzz/h, for the isotope's tabulated quadrupole moment Q (Stone, IAEA, INDC(NDS)-0833, 2021). A site's number counts its element's sites in the structure's order.", "The gradients are those of the magnetic state, whose order, uneven filling of the orbitals or slight distortion can give a site a gradient or an asymmetry that the structure's symmetry forbids. Where it makes a site's atoms differ, the largest is given. An NQR line leaves out the hyperfine field of that order, which would split it.", "The remaining notes are on the crystal's structure and ground state.", "Without a U, r²SCAN can turn an insulating sulfide or selenide with moments into a metal, as r²SCAN did GaV₄S₈ in our tests, though most such metals had no gap in HSE06 either.", "r²SCAN can give a metal moments that are too large, or that the real one lacks, and can choose the wrong order."], "caution": "Some of these results are doubtful; see the notes after them.", "structure": {"cell": {"a": 11.213}, "sites": [["Ag", "24f", 0.2439, 0, 0], ["Mn", "4c", 0.25, 0.25, 0.25], ["Ge", "4d", 0.75, 0.75, 0.75], ["S", "16e", 0.1386, 0.1386, 0.1386], ["S", "16e", 0.6352, 0.6352, 0.6352]], "relaxed_in": "r²SCAN", "starting_structure": "a calculated one, made by putting other elements into a structure from the Materials Project or the Crystallography Open Database and relaxing it with the learned potential PET-OMat"}, "values": {"sites": {"Ag": {"Vzz_1e21_V_per_m2": 5.46, "asymmetry": 0.27}, "Mn": {"Vzz_1e21_V_per_m2": 0.0}, "Ge": {"Vzz_1e21_V_per_m2": 0.0}, "S1": {"Vzz_1e21_V_per_m2": 2.29, "asymmetry": 0.0, "Vzz_axis": "along ⟨111⟩ (towards a neighbouring Mn)", "isotope": "33S", "quadrupole_coupling_size_MHz": 3.85, "highest_NQR_line_MHz": 1.92}, "S2": {"Vzz_1e21_V_per_m2": 11.3, "asymmetry": 0.0, "Vzz_axis": "along ⟨111⟩ (towards a neighbouring Ge)", "isotope": "33S", "quadrupole_coupling_size_MHz": 18.9, "highest_NQR_line_MHz": 9.45}}}, "ground_state": {"method": "r²SCAN", "program": "dft", "energy_above_hull_meV_per_atom": 82, "magnetic_order": "ferromagnetic"}, "notes_on_the_results": {"notes": ["By Löwdin's projections, S1's p orbital along the axis of Vzz holds 1.52 electrons, and the two across it 1.64 each on average; S2's p orbital along the axis of Vzz holds 1.36 electrons, and the two across it 1.70 each on average. These counts move charge from anions to cations, so they compare only between sites with like neighbours, and to about 0.03 electron. In our tests such counts followed large changes of a gradient, but not always those of about 10%.", "At Ag, a coarser mesh of k-points may change the gradient by up to a quarter, or by 0.04 × 10²¹ V/m² where it is small."]}, "run_times": {"this_property": ["r²SCAN single point with electric field gradients, 2 runs (16 atoms, spin-polarised): 78 s (7×7×7 k-mesh) and 2.0 min (8×8×8 k-mesh) on 16 vCPUs (AMD EPYC).", "r²SCAN single point (16 atoms, 676 k-points, spin-polarised): 2.6 min on 16 vCPUs (AMD EPYC).", "Together these used 95 vCPU-minutes."]}}